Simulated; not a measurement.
{"formula": "Nb2VAuN", "space_group": "P4/mmm", "property": "Mössbauer parameters", "of": {"nucleus": "197Au"}, "method": {"name": "r²SCAN", "program": "dft", "known_error": "Those of linear gold(I) were 11 to 38% too small, and those of square-planar gold(III) up to 1.9 mm/s off, most of all where the measured one is near zero. These runs use the DFT code's usual PAW data, as the ground state did."}, "notes": ["The hyperfine field rests on the calculated magnetic order, leaves out its orbital and dipolar parts, which can be as large, and isn't given as a value. It has hardly been tested at this nucleus, and may be several times off.", "Spin–orbit coupling is left out, which can move the gradients at and beside Au. In our tests it moved some heavy elements' by next to nothing, and Bi's in Bi₂Se₃ by over half.", "The gradients are those of the magnetic state, whose order, uneven filling of the orbitals or slight distortion can give a site a gradient or an asymmetry that the structure's symmetry forbids.", "The line was fitted to shifts from −1.47 to +2.45 mm/s, so one outside that range may be further off.", "The remaining notes are on the crystal's structure and ground state.", "r²SCAN can give a metal moments that are too large, or that the real one lacks, and can choose the wrong order."], "values": {"sites": {"Au": {"isomer_shift_mm_per_s": null, "quadrupole_splitting_mm_per_s": -0.96, "Vzz_1e21_V_per_m2": -9.05, "asymmetry": 0, "Vzz_axis": "along c", "contact_hyperfine_field_T": null}}}, "structure": {"cell": {"a": 4.229, "c": 4.052}, "sites": [["Nb", "2e", 0, 0.5, 0.5], ["V", "1a", 0, 0, 0], ["Au", "1c", 0.5, 0.5, 0], ["N", "1b", 0, 0, 0.5]], "relaxed_in": "r²SCAN", "starting_structure": "a calculated one from the Alexandria database"}, "ground_state": {"method": "r²SCAN", "program": "dft", "energy_above_hull_meV_per_atom": 67, "magnetic_order": "antiferromagnetic"}, "notes_on_the_results": {"notes": ["The parameters are for atoms at rest. Velocities are for the γ ray of 77.3 keV. The splitting has the sign of eQVzz, for the ground level's tabulated quadrupole moment Q of +547 mb (Stone, IAEA, INDC(NDS)-0833, 2021).", "At Au the isomer shift comes out as +4.06 mm/s.", "At Au the calculation gives a contact hyperfine field of size 39.7 T.", "By Löwdin's projections in the DFT code, Au's d orbitals hold 9.49 electrons, and dxy + dx²−y² − (dxz + dyz)/2 − dz² is −0.01, with z along the axis of Vzz. These counts move charge from anions to cations, so they compare only between sites with like neighbours, and to about 0.03 electron. A positive imbalance makes Vzz more positive, but uneven p orbitals, which aren't counted, often outweigh it.", "The isomer shift is against a source in Pt, from the density at the nucleus by a straight line that is fitted to the measured shifts of 12 sites. It misses those by nearly a fifth of their range, so the shift isn't given as a value."]}, "run_times": {"this_property": ["r²SCAN single point with electric field gradients (10 atoms, 2,744 k-points, spin-polarised): 2.4 min on 16 vCPUs (Intel Xeon).", "r²SCAN single point with electric field gradients on a coarser k-mesh as a check (10 atoms, 1,280 k-points, spin-polarised): 2.6 min on 4 vCPUs (Intel Xeon).", "r²SCAN single point (10 atoms, 576 k-points, spin-polarised): 40 s on 4 vCPUs (AMD EPYC).", "Together these used 51 vCPU-minutes."]}}